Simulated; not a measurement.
{"formula": "(NH4)2CdNi(SCN)6", "space_group": "P2_1/c", "property": "effective masses", "method": {"name": "r²SCAN+rVV10 without spin–orbit coupling or phonons, as the bare bands' conductivity masses, averaged over each edge's carriers at 300 K", "program": "The DFT code and BoltzTraP2 26.3.1"}, "notes": ["A carrier's mass is the harmonic mean over directions.", "The distance to the next band is the least at one k-point, among the states within 0.1 eV of the edge.", "A density-of-states mass is that of one band with both spins which would hold as many carriers.", "The moments are held in their order, which a real crystal may have lost at 300 K. Another order, even of nearly the same energy, can halve or double a heavy mass.", "Values are capped at 50 mₑ. A heavier mass is only rough, and the interpolation's noise can make it far too light.", "Coordinates of k are in the reciprocal axes of the conventional cell.", "The remaining notes are on the crystal's structure and ground state.", "Without a U, the gap in r²SCAN+rVV10 of a compound with moments on an open d shell can be several times too narrow.", "r²SCAN+rVV10 can choose the wrong magnetic order, or give one to a crystal that really has none."], "caution": "Some of these results are doubtful; see the notes after them.", "structure": {"cell": {"a": 8.607, "b": 8.587, "c": 14.025, "beta": 122.24}, "sites": [["Cd", "2a", 0, 0, 0], ["Ni", "2d", 0.5, 0, 0.5], ["C", "4e", 0.1141, 0.0402, 0.2682], ["C", "4e", 0.2269, 0.6532, 0.0599], ["C", "4e", 0.4131, 0.187, 0.0871], ["N", "4e", 0.2483, 0.1439, 0.7228], ["N", "4e", 0.26, 0.0228, 0.3486], ["N", "4e", 0.3555, 0.6149, 0.0581], ["N", "4e", 0.4466, 0.2062, 0.5499], ["H", "4e", 0.1533, 0.1518, 0.6374], ["H", "4e", 0.1903, 0.0932, 0.7634], ["H", "4e", 0.2969, 0.2528, 0.7547], ["H", "4e", 0.3577, 0.0755, 0.7381], ["S", "4e", 0.0469, 0.6988, 0.066], ["S", "4e", 0.0881, 0.5736, 0.3459], ["S", "4e", 0.3653, 0.0403, 0.1428]], "relaxed_in": "r²SCAN+rVV10", "starting_structure": "a measured one from the Crystallography Open Database"}, "values": {"electron_mass_mₑ": "over 50", "electron_masses_by_direction_mₑ": {"along a": "over 50", "along b": "over 50", "normal to the ab plane": "over 50"}, "electron_density_of_states_mass_mₑ": 16, "effective_density_of_conduction_states_at_300_K_per_cm3": 1.7e+21, "conduction_bottom_at": "zone-boundary point k = (0.5, 0, 0)", "distance_to_the_next_conduction_band_of_its_spin_eV": 0.0, "distance_to_the_conduction_bottom_of_the_other_spin_eV": 0.37, "hole_mass_mₑ": 2.9, "hole_masses_by_direction_mₑ": {"at 8° from the normal to the ab plane": 1.7, "at 8° from a": 3.8, "along b": 5.9}, "hole_density_of_states_mass_mₑ": 1.9, "effective_density_of_valence_states_at_300_K_per_cm3": 6.4e+19, "valence_top_at": "Γ", "distance_to_the_next_valence_band_of_its_spin_eV": 0.0, "distance_to_the_valence_top_of_the_other_spin_eV": 0.13}, "ground_state": {"method": "r²SCAN+rVV10", "program": "dft", "energy_above_hull_meV_per_atom": 181, "magnetic_order": "ferromagnetic", "kind_of_order_is_decided_in_this_method": false}, "notes_on_the_results": {"notes": ["Electrons, whose edge lies at the zone-boundary point k = (0.5, 0, 0): 150 mₑ along a, 1500 along b and 2000 normal to the ab plane, with a harmonic mean of 380. Their density-of-states mass, that of one band with both spins which would hold as many carriers as all their valleys do, is 16.3 mₑ. At the edge's own wavevector, the next band of its spin lies 0.01 eV higher. Among the states within 0.1 eV of the edge, that vertical distance falls to zero. The other spin's edge lies about 0.37 eV higher.", "HSE06 puts the conduction bottom at Γ, so the electrons' masses may differ from these.", "HSE06 puts the valence top at zone-boundary point k = (0.5, 0.5, −0.5), so the holes' masses may differ from these.", "The remaining notes are on the crystal's structure and ground state.", "The magnetic order is undecided, since the lowest states are too close to rank with confidence. The spins lie 8.2 Å or more apart and hardly couple, so they would be paramagnetic at all but the lowest temperatures.", "The gap depends on the order: in r²SCAN+rVV10 and on the same k-points, another state, with opposed spins and no net moment, has a gap that is 0.08 eV wider."], "on_the_method": {"known_error": "We have no test on magnets or on bands as narrow as its electrons', whose masses depend strongly on the functional, and whose real carriers often hop as small polarons."}}, "run_times": {"this_property": ["r²SCAN+rVV10 single point with band energies, 5 runs (60 atoms, 54 k-points, spin-polarised): from 63 s (bands at 22 k-points) to 4.4 min (bands at 320 k-points) on 16 vCPUs (AMD EPYC), summing to 16 min.", "BoltzTraP2, band interpolation and Boltzmann transport (60 atoms, 23 bands, 292 irreducible k-points): 4 s on 4 vCPUs (Intel Xeon).", "Together these used 4.3 vCPU-hours."]}}